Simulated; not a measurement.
{"formula": "Pb3TiO6", "space_group": "Cmc2_1", "property": "Seebeck coefficient against doping and temperature", "of": {"carriers": "holes"}, "method": {"name": "Boltzmann equation at a constant relaxation time, on r²SCAN's bands with spin–orbit coupling", "program": "The DFT code and BoltzTraP2 26.3.1", "known_error": "In our only tests with gaps over 1 eV in r²SCAN, on three oxides and TiCoSb, whose gaps reach 2.2 eV, it fell short of all 14 measured coefficients, typically by a third."}, "notes": ["BoltzTraP2 interpolated the bands from 144 k-points that symmetry leaves distinct, and misses further points near the edges by about 1 meV.", "Each mass is that of one parabolic band with as many holes and the same conductivity or Seebeck coefficient.", "The values without an axis are for grains of all orientations side by side.", "While one sign of carrier conducts, the coefficient depends on how the relaxation time changes with energy, and not on its length. The second set of values has scattering in proportion to the density of states, which in doped crystals missed measurements by more, nearly always falling short, and sometimes had the wrong sign.", "The highest power factor is sought among the dopings of 10¹⁷ to 10²¹ per cm³ that give the coefficient the carriers' own sign, and leave the Fermi level within 0.5 eV of the gap.", "Doping only moves the Fermi level in the static crystal's bands, which is crude at 10²¹ per cm³. Phonon drag and polarons are left out, and whether the crystal can be so doped or so heated isn't calculated.", "The remaining notes are on the crystal's structure and ground state.", "The gap in r²SCAN is typically 20 to 30% too narrow, by our tests."], "caution": "Some of these results are doubtful; see the notes after them.", "structure": {"cell": {"a": 9.422, "b": 12.106, "c": 5.428}, "sites": [["Pb", "4a", 0, 0.092, 0], ["Pb", "8b", 0.1904, 0.3976, 0.0466], ["Ti", "4a", 0, 0.2729, 0.5668], ["O", "4a", 0, 0.234, 0.2396], ["O", "4a", 0, 0.4166, 0.5878], ["O", "8b", 0.1464, 0.0172, 0.2752], ["O", "8b", 0.1466, 0.2148, 0.7567]], "relaxed_in": "r²SCAN", "starting_structure": "a calculated one from the Alexandria database"}, "values": {"net_doping_per_cm3": [1e+18, 1e+19, 1e+20, 1e+21], "seebeck_coefficient_microvolt_per_K": {"300 K": [648, 450, 252, 69], "600 K": [706, 508, 309, 114], "900 K": [721, 542, 344, 147]}, "seebeck_coefficient_with_scattering_by_density_of_states_microvolt_per_K": {"300 K": [627, 429, 232, 36], "600 K": [677, 478, 279, 77], "900 K": [601, 510, 313, 113]}, "seebeck_coefficient_by_axis_microvolt_per_K": {"a": {"300 K": [639, 441, 242, 50], "600 K": [687, 489, 290, 88], "900 K": [700, 520, 321, 121]}, "b": {"300 K": [675, 477, 280, 103], "600 K": [741, 543, 344, 147], "900 K": [758, 568, 370, 168]}, "c": {"300 K": [657, 459, 263, 88], "600 K": [730, 532, 334, 143], "900 K": [733, 573, 375, 181]}}, "conductivity_over_relaxation_time_1e18_per_ohm_m_s": {"300 K": [0.016, 0.16, 1.6, 13], "600 K": [0.012, 0.12, 1.2, 9.8], "900 K": [0.0091, 0.09, 0.88, 7.3]}, "conductivity_over_relaxation_time_by_axis_1e18_per_ohm_m_s": {"a": {"300 K": [0.033, 0.33, 3.2, 24], "600 K": [0.023, 0.23, 2.2, 16], "900 K": [0.015, 0.15, 1.5, 11]}, "b": {"300 K": [0.0082, 0.082, 0.83, 9.3], "600 K": [0.0083, 0.083, 0.83, 8.0], "900 K": [0.0071, 0.07, 0.7, 6.4]}, "c": {"300 K": [0.0065, 0.065, 0.64, 6.2], "600 K": [0.0057, 0.057, 0.57, 5.1], "900 K": [0.0049, 0.048, 0.47, 4.3]}}, "undoped_seebeck_coefficient_microvolt_per_K": {"900 K": -198}, "undoped_seebeck_coefficient_with_scattering_by_density_of_states_microvolt_per_K": {"900 K": -631}, "undoped_seebeck_coefficient_by_axis_microvolt_per_K": {"a": {"900 K": -193}, "b": {"900 K": 206}, "c": {"900 K": -448}}, "undoped_conductivity_over_relaxation_time_1e18_per_ohm_m_s": {"900 K": 0.0019}, "undoped_conductivity_over_relaxation_time_by_axis_1e18_per_ohm_m_s": {"a": {"900 K": 0.0032}, "b": {"900 K": 0.00097}, "c": {"900 K": 0.0016}}, "undoped_carriers_of_each_sign_per_cm3": {"900 K": 7.8e+16}, "fermi_level_below_the_valence_band_top_eV": {"300 K": [-0.14, -0.08, -0.02, 0.09], "600 K": [-0.33, -0.21, -0.09, 0.06], "900 K": [-0.54, -0.36, -0.18, 0.02]}, "conductivity_mass_in_electron_masses": {"300 K": [1.8, 1.8, 1.8, 2.2], "600 K": [2.3, 2.3, 2.3, 2.9], "900 K": [3.1, 3.1, 3.2, 3.8]}, "seebeck_mass_in_electron_masses": {"300 K": [3.3, 3.3, 3.2, 2.4], "600 K": [2.6, 2.6, 2.5, 2.1], "900 K": [2.3, 2.3, 2.2, 2.0]}, "highest_power_factor_over_relaxation_time_1e10_W_per_m_K2_s": {"300 K": 12, "600 K": 16, "900 K": 17}, "doping_at_that_power_factor_per_cm3": {"300 K": 3e+20, "600 K": 4e+20, "900 K": 6e+20}, "seebeck_coefficient_at_that_power_factor_microvolt_per_K": {"300 K": 174, "600 K": 188, "900 K": 192}, "gap_of_these_bands_eV": 1.33}, "ground_state": {"method": "r²SCAN", "program": "dft", "energy_above_hull_meV_per_atom": 105, "magnetic_order": "none"}, "notes_on_the_results": {"notes": ["The undoped crystal's own electrons and holes change the coefficient by 10 μV/K or more up to 10¹⁸ per cm³ at 900 K, and the second set's often at heavier doping and lower temperature too. Those values hang on the gap, and on giving electrons and holes the same relaxation time. r²SCAN usually makes a gap too narrow. HSE06 gives these bands a gap of 1.93 eV.", "The bands have a gap of 1.33 eV, against a gap of 1.37 eV without spin–orbit coupling.", "Within 0.3 eV of their top, the valence bands have maxima at a point near k = (0, 0.29, 0.14) (one valley) and at the zone-boundary point k = (0, 1, 0.5) (one valley, 0.26 eV lower). Here k is in the reciprocal axes of the conventional cell. Valleys with a barrier of under 15 meV between them count as one.", "The undoped values hang on the gap, and the coefficient above all on the assumption that electrons and holes have the same relaxation time. At 900 K they hold only for a perfect crystal, since a real one's defects can outnumber so few carriers. At 300 and 600 K the gap is too wide for the sums to give them."]}, "run_times": {"this_property": ["r²SCAN+SOC single point with band energies, 3 runs (20 atoms, 32 k-points): from 38 s (bands at 27 k-points) to 89 s (bands at 93 k-points) on 16 vCPUs (AMD EPYC), summing to 3.0 min.", "BoltzTraP2, band interpolation and Boltzmann transport (20 atoms, 18 bands, 144 irreducible k-points): 7 s on 4 vCPUs (AMD EPYC).", "BoltzTraP2, band interpolation and search for valleys (20 atoms, 18 bands, 144 irreducible k-points): 3 s on 4 vCPUs (AMD EPYC).", "Together these used 49 vCPU-minutes."]}}